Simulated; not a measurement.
{"formula": "KZnInF6", "space_group": "P-31c", "property": "orbital make-up of the electronic states", "method": {"name": "r²SCAN, with Löwdin's projections of the states", "program": "our DFT code", "known_error": "In our tests on 61 crystals, our DFT code and VASP agreed within 0.05 eV on a centre and 1 point on a share nine times in ten, but another choice of orbitals often changes a share by 10 to 60% of itself, and typically moves a centre by 0.1 eV, or by 0.3 for an early metal's d and 0.7 for a metal's p."}, "notes": ["Our DFT code projects the states on free atoms' orbitals, made orthogonal by Löwdin's method, and our own script averages over energy, so counts and shares are approximate.", "A shell's centre is the mean energy of the middle 80% of its filled states, over all its element's atoms, and its marks are the means around their 10% and 90% points. Its count includes its share of the bonds, so a formally empty shell has one too.", "What a shell has below the lowest energy that is counted, as in the 2s bands of N, O and F, is left out, so its count can be short.", "In our tests against measurement (in arXiv:1505.05245 and arXiv:2007.11150), r²SCAN put the d states of Zn and Cd 1.6 to 3.2 eV too high.", "Energies are from the valence-band top, and states are counted down to −12 eV, or −17 for K 3p, Zn 3d and In 5s. A shell may have gaps between its marks, so its centre is a mean and needn't be a level. Weight in a distant band can pull a mark far out, and the centre too.", "The shares of the highest filled and the lowest empty state are means over any states that are degenerate with them. Those within 0.3 eV can differ, since a flatter band nearby can outweigh that state.", "These states are calculated without spin–orbit coupling, which would split In 5p.", "The remaining notes are on the crystal's structure and ground state.", "The gap of a halide in r²SCAN is typically 25 to 35% too narrow, by our tests."], "caution": "Some of these results are doubtful; see the notes after them.", "structure": {"cell": {"a": 5.505, "c": 11.248}, "sites": [["K", "2b", 0, 0, 0], ["Zn", "2c", "1/3", "2/3", 0.25], ["In", "2d", "2/3", "1/3", 0.25], ["F", "12i", 0.0064, 0.3781, 0.1505]], "relaxed_in": "r²SCAN", "starting_structure": "a calculated one from the Alexandria database"}, "values": {"filled_shells": {"K 3p": {"electrons_per_atom": 6.0, "centre_eV": -9.47, "lower_mark_eV": -9.5, "upper_mark_eV": -9.4}, "Zn 3d": {"electrons_per_atom": 10.0, "centre_eV": -2.45, "lower_mark_eV": -3.8, "upper_mark_eV": -0.2}, "In 5s": {"electrons_per_atom": 0.4, "centre_eV": -4.51, "lower_mark_eV": -4.6, "upper_mark_eV": -3.3}, "In 5p": {"electrons_per_atom": 0.5, "centre_eV": -2.93, "lower_mark_eV": -3.8, "upper_mark_eV": -1.4}, "F 2p": {"electrons_per_atom": 5.7, "centre_eV": -1.99, "lower_mark_eV": -3.8, "upper_mark_eV": -0.7}}, "shares_within_0.3_eV_of_the_valence_band_top_percent": {"F 2p": 60, "Zn 3d": 38, "In 5p": 1, "the rest": 1}, "shares_within_0.3_eV_of_the_conduction_band_bottom_percent": {"In 5s": 28, "F 2p": 11, "In 5p": 1, "the rest": 60}, "shares_of_the_highest_filled_state_percent": {"F 2p": 62, "Zn 3d": 37, "the rest": 1}, "shares_of_the_lowest_empty_state_percent": {"In 5s": 26, "F 2p": 9, "the rest": 65}}, "ground_state": {"method": "r²SCAN", "program": "our DFT code", "energy_above_hull_meV_per_atom": 24, "magnetic_order": "none"}, "notes_on_the_results": {"notes": ["The highest energy at which K 3p holds most of the states is −9.39 eV, and the next band begins 4.70 eV above that.", "The rest of the states lies in shells that aren't named, such as most elements' outer s, or in no orbital, as between the atoms. At the conduction-band bottom it is so large that the named shells are a poor description. Most metals' empty p shells aren't projected on, so their neighbours' counts and shares take in part of that weight."]}, "run_times": {"this_property": ["Our DFT code, r²SCAN single point with density of states (18 atoms, 108 k-points, 720-point k-mesh for the density of states): 28 s on 16 vCPUs (Intel Xeon)."]}}